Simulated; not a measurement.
{"formula": "BaPt2P3", "space_group": "P2_1/c", "property": "point defect", "of": {"defect": "Si on P's site", "site": ["P", "4e", 0.2757, 0.6158, 0.5829]}, "method": {"name": "HSE06 supercell at one k-point, with the atoms held where r²SCAN left them after a search in PBEsol, and corrected for its size", "program": "VASP 6.6.1, with our DFT code for the band gap and the permittivities, and pydefect 0.10.1 for the correction", "known_error": "Only two deep acceptors' levels were checked, which were 0.06 and 0.13 eV deeper than measured."}, "notes": ["VASP then ran HSE06 on three of the defect's structures and on the perfect cell, with the atoms held. Those are the states that were stable in r²SCAN or might become so, and the hybrid hasn't tested any other charge. The valence-band top is the perfect cell's highest level, moved by r²SCAN's step from its k-point to the true top, and the gap of 0.5 eV is HSE06's by our DFT code. These values leave out spin–orbit coupling, which hardly changes the ground state's gap.", "Only the nearest neighbours are listed, so longer bonds may be left out."], "caution": "Some of these results are doubtful; see the notes after them.", "structure": {"cell": {"a": 8.365, "b": 5.802, "c": 11.7, "beta": 106.78}, "sites": [["Ba", "4e", 0.2403, 0.0861, 0.3521], ["Pt", "2a", 0, 0, 0], ["Pt", "2b", 0.5, 0, 0], ["Pt", "4e", 0.3384, 0.5161, 0.1613], ["P", "4e", 0.0693, 0.1207, 0.5699], ["P", "4e", 0.2757, 0.6158, 0.5829], ["P", "4e", 0.4551, 0.1522, 0.1746]], "relaxed_in": "r²SCAN", "starting_structure": "a calculated one from the Materials Project"}, "values": {"host_band_gap_eV": 0.47}, "ground_state": {"method": "r²SCAN", "program": "our DFT code", "energy_above_hull_meV_per_atom": 0, "magnetic_order": "none"}, "notes_on_the_results": {"notes": ["Charges from +3 to −1 were calculated, in a supercell of 48 atoms whose images lie 10.2 Å apart. There, at one mean-value k-point, away from Γ, VASP relaxed 18 defect structures with PBEsol, and then, with r²SCAN, the best at each charge that the defect held. A relaxation stops, often at its first step in the second functional, once it is predicted to gain under 4 meV more in the first or 8 meV in the second, and that gain is counted. One that runs out of steps may have up to 50 meV left. The size correction (after Kumagai and Oba) uses a static permittivity of 20 to 36 by axis. Of three sites it is on the one that is lowest at a charge of −1, by 0.01 and 0.29 eV in PBEsol. Its other charges were started only there, and on another site its levels may differ.", "The study in r²SCAN has these doubts. At a charge of +3, but for the move of the valence-band top to HSE06's, holes are bound hardly more deeply than in the perfect crystal, if at all, and may lie on the host. So that charge isn't counted. Whether a charge more positive than +1 is stable isn't known, since that turns on an energy that this method can't give. The hybrid ran only on its structures, so a level beside a charge of +3 isn't settled here either.", "As the Fermi level rises through the gap, the defect's charge seems to go from +3 to +1, then −1. (+3/+1) isn't settled: at a charge of +2, its electron might trap itself in so polar a crystal, and no distortion that would trap it was calculated. Whatever that state's energy, the charges +3 and +1 cross 0.23 eV above the valence-band top and 0.24 eV below the conduction-band bottom. The charge of +1 may not be stable at all, since the state at a charge of +2 may lie lower. (+1/−1) isn't settled: at a charge of 0, its hole might trap itself in so polar a crystal, and no distortion that would trap it was calculated. Whatever that state's energy, the charges +1 and −1 cross 0.23 eV above the valence-band top and 0.24 eV below the conduction-band bottom, so the acceptor level is at least that deep. The charge of +1 may not be stable at all, since the state at a charge of 0 may lie lower.", "Counting from the valence-band top, the study from r²SCAN's energies, in the same gap, has (+3/+1) unsettled at 0.23 eV; (+1/−1) unsettled at 0.28 eV. Not all of that study's levels are settled.", "At a charge of −1, it has 1 P at 2.25 Å and 3 Pt at 2.36 to 2.47 Å, where P had 1 P at 2.21 Å and 3 Pt at 2.32 to 2.44 Å. At a charge of +1, it has 1 P at 2.24 Å and 3 Pt at 2.35 to 2.54 Å, where P had 1 P at 2.21 Å and 3 Pt at 2.32 to 2.44 Å. At a charge of +3, it has 1 P at 2.23 Å and 3 Pt at 2.35 to 2.48 Å, where P had 1 P at 2.21 Å and 3 Pt at 2.32 to 2.44 Å.", "Not every starting structure settled in the search for a distortion that traps an electron at a charge of +1, so a lower state at a charge of 0 may have been missed.", "The remaining notes are on the crystal's structure and ground state.", "In r²SCAN, a gap as narrow as this crystal's is often half the real one, or less."]}, "run_times": {"this_property": ["Our DFT code, r²SCAN single point (24 atoms, 18 k-points): 16 s on 4 vCPUs (AMD EPYC).", "Our DFT code, HSE06 single point with band energies, 3 runs (24 atoms, 36 k-points): from 7.2 min (bands at 6 k-points) to 9.8 min (bands at 14 k-points) on 32 vCPUs (AMD EPYC), summing to 27 min.", "Our DFT code, r²SCAN single point with band energies (24 atoms, 36 k-points, bands at 4 k-points): 9 s on 16 vCPUs (AMD EPYC).", "Our DFT code, r²SCAN DFPT Γ-point phonons, permittivity and Born charges with their ground state (24 atoms, 80 k-points, further k-points of its own for the field's response): 12 min on 16 vCPUs (AMD EPYC).", "pydefect, finite-size charge corrections, 22 runs: 2 to 3 s each on 4 vCPUs, summing to 49 s.", "Its runs, timed or not, include those on the perfect crystal, and the semilocal search for the defect's structures."]}}